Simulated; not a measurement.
{"series": "Responses to fields and strains: Hf0.25Zr0.75O2 with n Si on cation sites, in a cell of 32 formula units, stress-free", "what_changes": "the number n", "about": "These values are gathered from the members' own records, and the series may have further members that aren't given here. A pair of members is compared in the methods that have both. The methods disagree on it if two put it in opposite orders, each by more than any stated margin, and it's otherwise too close to tell if one is within that margin. Signs are counted likewise. A percentage is null where the mean size is within the margin. Agreement between methods doesn't show that they're right.", "quantities": [{"quantity": "the polar phase's mean static permittivity", "methods_and_checks": ["DFT, for one domain at 0 K, from structures that the learned potential PET-MAD proposed. Each functional has its own relaxations. Against measurements, the static permittivity of stress-free cells in r²SCAN+rVV10 had errors of −31 to +145% (8 values) in HfO2 and its alloys and −11 to +27% (6 values) in ZrO2 and its alloys."], "members": [{"member": "n = 0 (Zr24Hf8O64)", "r²SCAN+rVV10": 23.9, "r²SCAN": 24.7, "PBEsol": 25.3, "LDA": 23.6, "HSE06": 23.7}, {"member": "n = 1 (Zr24Hf7SiO64)", "r²SCAN+rVV10": 25.8, "r²SCAN": 25.8, "PBEsol": 26.6, "LDA": 24.6, "HSE06": 24.8}, {"member": "n = 2 (Zr23Hf7Si2O64)", "note": "In HSE06 the polar cell lies 25% of the way from the pure phase to the tetragonal phase, so its piezoelectric constants can be far from an undistorted one's. Of two searches for the stress-free polar phase, before any neutral vacancy was added, the less distorted cell was kept, which lay 21% of the way to another phase or variant. The other, at 35%, was 6 meV per formula unit lower in r²SCAN+rVV10.", "r²SCAN+rVV10": 27.5, "r²SCAN": 28.7, "PBEsol": 28.7, "LDA": 27.4, "HSE06": 27.8}], "agreement": {"margin": 0.3, "all methods": {"on_each_member's_sign": {"agree": 3, "disagree": 0}, "on_each_pair's_order": {"agree": 3, "disagree": 0}}, "r²SCAN against r²SCAN+rVV10": {"on_each_member's_sign": {"agree": 3, "disagree": 0}, "on_each_pair's_order": {"agree": 3, "disagree": 0}, "mean_difference": 0.667, "mean_absolute_difference_as_percent_of_the_mean_size": 2.6, "mean_absolute_difference_in_changes_between_members_as_percent_of_their_mean_size": 33.3}, "PBEsol against r²SCAN+rVV10": {"on_each_member's_sign": {"agree": 3, "disagree": 0}, "on_each_pair's_order": {"agree": 3, "disagree": 0}, "mean_difference": 1.13, "mean_absolute_difference_as_percent_of_the_mean_size": 4.4, "mean_absolute_difference_in_changes_between_members_as_percent_of_their_mean_size": 16.7}, "LDA against r²SCAN+rVV10": {"on_each_member's_sign": {"agree": 3, "disagree": 0}, "on_each_pair's_order": {"agree": 3, "disagree": 0}, "mean_difference": -0.533, "mean_absolute_difference_as_percent_of_the_mean_size": 2.1, "mean_absolute_difference_in_changes_between_members_as_percent_of_their_mean_size": 30.6}, "HSE06 against r²SCAN+rVV10": {"on_each_member's_sign": {"agree": 3, "disagree": 0}, "on_each_pair's_order": {"agree": 3, "disagree": 0}, "mean_difference": -0.3, "mean_absolute_difference_as_percent_of_the_mean_size": 1.9, "mean_absolute_difference_in_changes_between_members_as_percent_of_their_mean_size": 36.1}}}, {"quantity": "the polar phase's e33, in C/m²", "methods_and_checks": ["DFT, for one domain at 0 K, from structures that the learned potential PET-MAD proposed. Each functional has its own relaxations. Signs are for an axis along the polarisation, as counted from the fluorite structure. This quantity wasn't checked against measurements in HfO2 or ZrO2."], "members": [{"member": "n = 0 (Zr24Hf8O64)", "r²SCAN+rVV10": -1.59, "r²SCAN": -1.43, "PBEsol": -1.5, "LDA": -1.69, "HSE06": -1.38}, {"member": "n = 1 (Zr24Hf7SiO64)", "r²SCAN+rVV10": -1.72, "r²SCAN": -1.64, "PBEsol": -1.61, "LDA": -1.79, "HSE06": -1.6}, {"member": "n = 2 (Zr23Hf7Si2O64)", "note": "In HSE06 the polar cell lies 25% of the way from the pure phase to the tetragonal phase, so its piezoelectric constants can be far from an undistorted one's. Of two searches for the stress-free polar phase, before any neutral vacancy was added, the less distorted cell was kept, which lay 21% of the way to another phase or variant. The other, at 35%, was 6 meV per formula unit lower in r²SCAN+rVV10.", "r²SCAN+rVV10": -2.08, "r²SCAN": -2.12, "PBEsol": -1.97, "LDA": -2.06, "HSE06": -2.28}], "agreement": {"margin": 0.015, "all methods": {"on_each_member's_sign": {"agree": 3, "disagree": 0}, "on_each_pair's_order": {"agree": 3, "disagree": 0}}, "r²SCAN against r²SCAN+rVV10": {"on_each_member's_sign": {"agree": 3, "disagree": 0}, "on_each_pair's_order": {"agree": 3, "disagree": 0}, "mean_difference": 0.0667, "mean_absolute_difference_as_percent_of_the_mean_size": 5.2, "mean_absolute_difference_in_changes_between_members_as_percent_of_their_mean_size": 40.8}, "PBEsol against r²SCAN+rVV10": {"on_each_member's_sign": {"agree": 3, "disagree": 0}, "on_each_pair's_order": {"agree": 3, "disagree": 0}, "mean_difference": 0.103, "mean_absolute_difference_as_percent_of_the_mean_size": 5.8, "mean_absolute_difference_in_changes_between_members_as_percent_of_their_mean_size": 4.1}, "LDA against r²SCAN+rVV10": {"on_each_member's_sign": {"agree": 3, "disagree": 0}, "on_each_pair's_order": {"agree": 3, "disagree": 0}, "mean_difference": -0.05, "mean_absolute_difference_as_percent_of_the_mean_size": 3.5, "mean_absolute_difference_in_changes_between_members_as_percent_of_their_mean_size": 24.5}, "HSE06 against r²SCAN+rVV10": {"on_each_member's_sign": {"agree": 3, "disagree": 0}, "on_each_pair's_order": {"agree": 3, "disagree": 0}, "mean_difference": 0.0433, "mean_absolute_difference_as_percent_of_the_mean_size": 9.8, "mean_absolute_difference_in_changes_between_members_as_percent_of_their_mean_size": 83.7}}}, {"quantity": "the polar phase's d33 with its plane clamped, in pm/V", "methods_and_checks": ["DFT, for one domain at 0 K, from structures that the learned potential PET-MAD proposed. Each functional has its own relaxations. Signs are for an axis along the polarisation, as counted from the fluorite structure. This quantity wasn't checked against measurements in HfO2 or ZrO2."], "members": [{"member": "n = 0 (Zr24Hf8O64)", "r²SCAN+rVV10": -4.15, "r²SCAN": -3.69, "PBEsol": -4.05, "LDA": -4.45, "HSE06": -3.43}, {"member": "n = 1 (Zr24Hf7SiO64)", "r²SCAN+rVV10": -4.62, "r²SCAN": -4.36, "PBEsol": -4.37, "LDA": -4.67, "HSE06": -4.13}, {"member": "n = 2 (Zr23Hf7Si2O64)", "note": "In HSE06 the polar cell lies 25% of the way from the pure phase to the tetragonal phase, so its piezoelectric constants can be far from an undistorted one's. Of two searches for the stress-free polar phase, before any neutral vacancy was added, the less distorted cell was kept, which lay 21% of the way to another phase or variant. The other, at 35%, was 6 meV per formula unit lower in r²SCAN+rVV10. The polar phase's softest strain has a modulus of 46 GPa in r²SCAN+rVV10, 35 GPa in r²SCAN, 44 GPa in PBEsol, 55 GPa in LDA and 25 GPa in HSE06, so the constants d that involve it are uncertain.", "r²SCAN+rVV10": -5.51, "r²SCAN": -5.76, "PBEsol": -5.41, "LDA": -5.39, "HSE06": -6.25}], "agreement": {"margin": 0.05, "all methods": {"on_each_member's_sign": {"agree": 3, "disagree": 0}, "on_each_pair's_order": {"agree": 3, "disagree": 0}}, "r²SCAN against r²SCAN+rVV10": {"on_each_member's_sign": {"agree": 3, "disagree": 0}, "on_each_pair's_order": {"agree": 3, "disagree": 0}, "mean_difference": 0.157, "mean_absolute_difference_as_percent_of_the_mean_size": 6.8, "mean_absolute_difference_in_changes_between_members_as_percent_of_their_mean_size": 52.2}, "PBEsol against r²SCAN+rVV10": {"on_each_member's_sign": {"agree": 3, "disagree": 0}, "on_each_pair's_order": {"agree": 3, "disagree": 0}, "mean_difference": 0.15, "mean_absolute_difference_as_percent_of_the_mean_size": 3.2, "mean_absolute_difference_in_changes_between_members_as_percent_of_their_mean_size": 11.0}, "LDA against r²SCAN+rVV10": {"on_each_member's_sign": {"agree": 3, "disagree": 0}, "on_each_pair's_order": {"agree": 3, "disagree": 0}, "mean_difference": -0.0767, "mean_absolute_difference_as_percent_of_the_mean_size": 3.3, "mean_absolute_difference_in_changes_between_members_as_percent_of_their_mean_size": 30.9}, "HSE06 against r²SCAN+rVV10": {"on_each_member's_sign": {"agree": 3, "disagree": 0}, "on_each_pair's_order": {"agree": 3, "disagree": 0}, "mean_difference": 0.157, "mean_absolute_difference_as_percent_of_the_mean_size": 13.7, "mean_absolute_difference_in_changes_between_members_as_percent_of_their_mean_size": 107.4}}}, {"quantity": "the tetragonal phase's mean static permittivity", "methods_and_checks": ["DFT, for one domain at 0 K, from structures that the learned potential PET-MAD proposed. Each functional has its own relaxations. Against measurements, the static permittivity of stress-free cells in r²SCAN+rVV10 had errors of −31 to +145% (8 values) in HfO2 and its alloys and −11 to +27% (6 values) in ZrO2 and its alloys."], "members": [{"member": "n = 0 (Zr24Hf8O64)", "r²SCAN+rVV10": 53.5, "r²SCAN": 65.2, "PBEsol": 56.6, "LDA": 42.8, "HSE06": 56.9}, {"member": "n = 1 (Zr24Hf7SiO64)", "note": "In r²SCAN the tetragonal cell has distorted with the cell's own period, and only 71% of the Hf and Zr that could have eight bonds keep them. That can halve its permittivity. The other methods are in a less distorted form.", "r²SCAN+rVV10": 46.6, "r²SCAN": 43.6, "PBEsol": 47.9, "LDA": 35.9, "HSE06": 51.2}, {"member": "n = 2 (Zr23Hf7Si2O64)", "note": "In r²SCAN+rVV10, r²SCAN, PBEsol and HSE06 the tetragonal cell has distorted with the cell's own period, and only 50 to 70% of the Hf and Zr that could have eight bonds keep them. That can halve its permittivity. The other methods are in a less distorted form.", "r²SCAN+rVV10": 46.8, "r²SCAN": 38.0, "PBEsol": 49.5, "LDA": 40.8, "HSE06": 48.6}], "agreement": {"margin": 0.4, "all methods": {"on_each_member's_sign": {"agree": 3, "disagree": 0}, "on_each_pair's_order": {"agree": 2, "disagree": 1}}, "r²SCAN against r²SCAN+rVV10": {"on_each_member's_sign": {"agree": 3, "disagree": 0}, "on_each_pair's_order": {"agree": 2, "disagree": 0, "too_close_to_tell": 1}, "mean_difference": -0.0333, "mean_absolute_difference_as_percent_of_the_mean_size": 16.0, "mean_absolute_difference_in_changes_between_members_as_percent_of_their_mean_size": 297.1}, "PBEsol against r²SCAN+rVV10": {"on_each_member's_sign": {"agree": 3, "disagree": 0}, "on_each_pair's_order": {"agree": 2, "disagree": 0, "too_close_to_tell": 1}, "mean_difference": 2.37, "mean_absolute_difference_as_percent_of_the_mean_size": 4.8, "mean_absolute_difference_in_changes_between_members_as_percent_of_their_mean_size": 26.1}, "LDA against r²SCAN+rVV10": {"on_each_member's_sign": {"agree": 3, "disagree": 0}, "on_each_pair's_order": {"agree": 2, "disagree": 0, "too_close_to_tell": 1}, "mean_difference": -9.13, "mean_absolute_difference_as_percent_of_the_mean_size": 18.7, "mean_absolute_difference_in_changes_between_members_as_percent_of_their_mean_size": 68.1}, "HSE06 against r²SCAN+rVV10": {"on_each_member's_sign": {"agree": 3, "disagree": 0}, "on_each_pair's_order": {"agree": 2, "disagree": 0, "too_close_to_tell": 1}, "mean_difference": 3.27, "mean_absolute_difference_as_percent_of_the_mean_size": 6.7, "mean_absolute_difference_in_changes_between_members_as_percent_of_their_mean_size": 40.6}}}, {"quantity": "the monoclinic phase's mean static permittivity", "methods_and_checks": ["DFT, for one domain at 0 K, from structures that the learned potential PET-MAD proposed. Each functional has its own relaxations. Against measurements, the static permittivity of stress-free cells in r²SCAN+rVV10 had errors of −31 to +145% (8 values) in HfO2 and its alloys and −11 to +27% (6 values) in ZrO2 and its alloys."], "members": [{"member": "n = 0 (Zr24Hf8O64)", "r²SCAN+rVV10": 19.1, "r²SCAN": 19.5, "PBEsol": 20.0, "LDA": 19.0, "HSE06": 18.7}, {"member": "n = 1 (Zr24Hf7SiO64)", "r²SCAN+rVV10": 18.6, "r²SCAN": 19.0, "PBEsol": 19.5, "LDA": 18.6, "HSE06": 18.4}, {"member": "n = 2 (Zr23Hf7Si2O64)", "r²SCAN+rVV10": 18.2, "r²SCAN": 18.6, "PBEsol": 19.1, "LDA": 18.1, "HSE06": 18.0}], "agreement": {"margin": 0.2, "all methods": {"on_each_member's_sign": {"agree": 3, "disagree": 0}, "on_each_pair's_order": {"agree": 3, "disagree": 0}}, "r²SCAN against r²SCAN+rVV10": {"on_each_member's_sign": {"agree": 3, "disagree": 0}, "on_each_pair's_order": {"agree": 3, "disagree": 0}, "mean_difference": 0.4, "mean_absolute_difference_as_percent_of_the_mean_size": 2.1, "mean_absolute_difference_in_changes_between_members_as_percent_of_their_mean_size": 0.0}, "PBEsol against r²SCAN+rVV10": {"on_each_member's_sign": {"agree": 3, "disagree": 0}, "on_each_pair's_order": {"agree": 3, "disagree": 0}, "mean_difference": 0.9, "mean_absolute_difference_as_percent_of_the_mean_size": 4.8, "mean_absolute_difference_in_changes_between_members_as_percent_of_their_mean_size": 0.0}, "LDA against r²SCAN+rVV10": {"on_each_member's_sign": {"agree": 3, "disagree": 0}, "on_each_pair's_order": {"agree": 3, "disagree": 0}, "mean_difference": -0.0667, "mean_absolute_difference_as_percent_of_the_mean_size": 0.4, "mean_absolute_difference_in_changes_between_members_as_percent_of_their_mean_size": 11.1}, "HSE06 against r²SCAN+rVV10": {"on_each_member's_sign": {"agree": 3, "disagree": 0}, "on_each_pair's_order": {"agree": 3, "disagree": 0}, "mean_difference": -0.267, "mean_absolute_difference_as_percent_of_the_mean_size": 1.4, "mean_absolute_difference_in_changes_between_members_as_percent_of_their_mean_size": 22.2}}}]}